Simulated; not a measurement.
{"formula": "Gd5Si3", "space_group": "P6_3/mcm", "property": "relaxed structure and ground state", "method": {"name": "LAK", "program": "VASP 6.6.1", "in_general": "The crystal is relaxed with density functional theory in VASP, a plane-wave PAW code, using LAK, a meta-GGA functional, with spin. DFT starts from a learned potential's guess (PET-MAD or PET-OMat) where that lies near the starting structure, and from the starting structure too where the guess goes far. A few collinear magnetic orders are tried wherever a moment survives, and the relaxation keeps the starting symmetry unless such an order lowers it. All this is at 0 K, for perfectly ordered crystals, without zero-point energy, spin–orbit coupling, a Hubbard U or long-range dispersion forces. VASP gives the energies, forces and stresses, and our own optimiser moves the atoms and the cell, with the stress corrected for the finite cutoff."}, "structure": {"cell": {"a": 8.67, "c": 6.459}, "sites": [["Gd", "4d", "1/3", "2/3", 0], ["Gd", "6g", 0.2613, 0, 0.25], ["Si", "6g", 0.6154, 0, 0.25]], "relaxed_in": "LAK", "starting_structure": "a measured one from the Crystallography Open Database", "before_relaxation": {"space_group": "P6_3/mcm", "cell": {"a": 8.513, "c": 6.421}, "sites": [["Gd", "4d", "1/3", "2/3", 0], ["Gd", "6g", 0.2424, 0, 0.25], ["Si", "6g", 0.6044, 0, 0.25]]}}, "values": {"volume_Å3_per_atom": 26.28, "density_g_per_cm3": 6.87, "formation_energy_eV_per_atom": -0.612, "band_gap_eV": 0.0, "magnetic_order": "ferromagnetic", "net_spin_moment_μB_per_formula_unit": 37.95, "largest_atomic_spin_moment_μB": 7.29}, "measured": ["Measured at an unlisted temperature: a = 8.513 Å and c = 6.421 Å (Journal of Solid State Chemistry 177, 415, 2004; COD 1533596). The relaxed volume is 4.3% larger. In the measured cell, the relaxed fractional coordinates put every atom within 0.17 Å of its measured place."], "notes_on_the_results": {"notes": ["Relaxed Gd₅Si₃: space group P6_3/mcm, 16 atoms in the primitive cell, 26.28 Å³ per atom, 6.87 g/cm³", "Neighbours: Gd1 has 6 Si at 3.14 Å and 8 Gd (2 at 3.23 and 6 at 3.63 Å). Gd2 has 5 Si (2 at 2.95, 1 at 3.07 and 2 at 3.40 Å) and 4 Gd at 3.63 Å. Si has 9 Gd at 2.95 to 3.40 Å. The shortest Si–Si distance is 3.80 Å.", "Formation energy: −0.612 eV per atom, from ferromagnetic hcp Gd (space group P6_3/mmc) and Si (space group Fd-3m).", "Magnetism: ferromagnetic, with a net moment of 37.95 μB per formula unit (μ₀M = 2.103 T). The moments within atomic spheres, whose radii are about 0.4 of each atom's shortest bond and so grow with it, are Gd1 7.29, Gd2 7.24, Si −0.19 μB.", "This is the lowest state found from ten collinear starts. On the structure relaxed from parallel spins, rougher runs with fewer k-points give the states these energies in meV per Gd, by the share of pairs that are opposed: parallel, 0; half of Gd1–Gd1 at 3.23 Å, 1/4 of Gd1–Gd2 at 3.63 Å and 2/3 of Gd2–Gd2 at 3.92 Å, +63; all of Gd1–Gd1 at 3.23 Å, half of Gd1–Gd2 at 3.63 Å and none of Gd2–Gd2 at 3.92 Å, +69. With each relaxed and with the full k-points, the best other state lies 35 meV per Gd higher. The list leaves out further states, from +75 up.", "Band gap (LAK): none, as the valence and conduction bands overlap, by at least 0.52 eV. The density of states at the Fermi level, averaged over about 0.1 eV, is 0.29 per eV per atom. Its spin polarisation is 83%, in favour of the majority spin."]}, "run_times": {"this_calculation": ["VASP, LAK single point, 4 runs (16 atoms, spin-polarised, light settings): from 17 min (3×3×3 k-mesh) to 49 min (80 k-points) on 4 vCPUs (AMD EPYC), summing to 2.4 h.", "VASP, LAK single point, 8 runs (spin-polarised): from 7.7 min (16 atoms, 80 k-points, light settings) to 25 min (32 atoms, 48 k-points, light settings) on 16 vCPUs, summing to 1.9 h.", "VASP, LAK single point, 2 runs (32 atoms, spin-polarised): 53 min (48 k-points, light settings) and 2.1 h (75 k-points) on 32 vCPUs (AMD EPYC).", "The learned potential PET-OMat, finite-difference Hessian to precondition DFT's relaxation, 2 runs: 9 s (16 atoms) and 20 s (32 atoms) on 4 vCPUs (AMD EPYC).", "VASP, LAK relaxation (16 atoms, 80 k-points, spin-polarised, 5 steps): 36 min on 16 vCPUs (Intel Xeon).", "VASP, LAK relaxation (32 atoms, 24 k-points, spin-polarised, 8 steps): 4.4 h on 32 vCPUs (AMD EPYC).", "VASP, LAK single point with band energies (16 atoms, 150 k-points, bands at 172 k-points, spin-polarised): 2.1 h on 16 vCPUs (AMD EPYC).", "Together these used 319 vCPU-hours."]}}